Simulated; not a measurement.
{"title": "H₂O breaking the Si–O back bond of (*N)(*O)₂Si(OH), with a neighbouring group of the surface as the proton's relay, on amorphous Si₂N₂O with 1.7 NH₂, 3.4 OH and 3.4 NH per nm², at site 2", "sort": "cleavage of a back bond", "process": "chemical etching, by neutral molecules or atoms in a vacuum, with no ions, light or solvent", "equation": "(*N)(*O)₂Si(OH) + H₂O(g) → (*N)(*O)Si(OH)₂ + *OH", "notation": "A star marks an atom that is bound to the rest of the solid, a dot a dangling bond, and (g) one molecule or atom in the gas.", "surface": "amorphous Si₂N₂O with 1.7 NH₂, 3.4 OH and 3.4 NH per nm². On the reacting Si atom, OH took the place of NH₂. The values are those of this slab's site 2 alone, and a glass's other sites can differ widely, even with the same formula.", "molecules": ["H₂O, water"], "series": [{"series": "A molecule breaks one of a surface atom's bonds (the etchant: H₂O; the surface: amorphous Si₂N₂O with 1.7 NH₂, 3.4 OH and 3.4 NH per nm²; the site: 2; the bond: to *O (a back bond); the atom's end groups: (OH); the atom's bonds to the solid: 3)", "what_changes": "the proton's relay", "here": "a group of the surface"}, {"series": "A molecule breaks one of a surface atom's bonds (the etchant: H₂O; the proton's relay: a group of the surface; the surface: amorphous Si₂N₂O with 1.7 NH₂, 3.4 OH and 3.4 NH per nm²; the site: 2; the atom's end groups: (OH); the atom's bonds to the solid: 3; the kind of bond: one to the solid)", "what_changes": "the bond", "here": "to *O (a back bond)"}, {"series": "A molecule breaks one of a surface atom's bonds (the etchant: H₂O; the proton's relay: a group of the surface; the atom's end groups: (OH); the atom's bonds to the solid: 3; the kind of bond: one to the solid)", "what_changes": "the surface and its site, and where an atom has unlike bonds the one that breaks", "here": "amorphous Si₂N₂O with 1.7 NH₂, 3.4 OH and 3.4 NH per nm²; site 2; (*N)(*O)₂Si(OH); bond to *O (a back bond)"}, {"series": "A molecule breaks one of a surface atom's bonds (the etchant: H₂O; the proton's relay: a group of the surface; the surface: amorphous Si₂N₂O with 1.7 NH₂, 3.4 OH and 3.4 NH per nm²; the site: 2; the atom's end groups at first: (OH); the kind of bond: one to the solid; the earlier steps' gas: H₂O)", "what_changes": "the number of earlier steps on that atom, and where an atom has unlike bonds the one that breaks", "here": "0, (*N)(*O)₂Si(OH), bond to *O (a back bond)"}], "method": {"slab": "The slab was cut from a glass that learned NEP potentials quenched from the melt, and that r²SCAN+rVV10 relaxed to zero stress. Its lower part is held, and the cut bonds there are capped with H. The learned PET-MAD-S 1.6 annealed both the glass and the slab's top, and r²SCAN+rVV10 then chose among several forms. For this record DFT relaxed all but the 43 held atoms of the slab's 114 (Si₃₅N₃₇H₂₃O₁₉), in a periodic cell of 10.92 by 10.79 Å at 90° (1.18 nm²) that is 25 Å high. The cell's sides and the held atoms' places were set beforehand, with our DFT code, another plane-wave PAW code.", "dft": "Plane-wave PAW DFT in VASP 6.6.1, with a cutoff of 500 eV, the Γ point alone, Gaussian smearing of 0.01 eV and a dipole correction. Each gas is one molecule in a box, at the same cutoff. The PAW datasets are VASP's H_GW, N_GW_new, O_GW_new and Si, whose projectors are applied in real space on slabs. Structures were converged on r²SCAN+rVV10's own forces, to 0.03 eV/Å unless a doubt says otherwise, by our optimiser, in which a learned potential only chooses the next point. Each energy is then a single point from a fresh start, with its total moment held at a whole number. Where a closed shell on a slab had orbitals that polarise easily, or a narrow gap, a start with opposed moments was tried too, and a triplet if that won, if the gap was narrow or, in r²SCAN+rVV10, if one atom had filled and empty levels close together. A molecule with a small gap was tried at other total moments. Other methods began from r²SCAN+rVV10's moments, and on a slab kept an open shell's total. The lowest state is given, and that search can miss a lower one. The values in HSE06-D3(BJ), rev-vdW-DF2 and RPBE are such single points on r²SCAN+rVV10's structures, and not those methods' own minima or saddles. RPBE has no dispersion term, so can put a state that dispersion binds, as it does a large adsorbed molecule, far too high. Short launches in RPBE start each run, seed its spins, and print the charges of r²SCAN+rVV10's orbitals, which they then hold still. Their energies and forces, of which VASP can warn, aren't used. HSE06's exact exchange is on VASP's coarser grid (PRECFOCK = Fast), which by an estimate puts about 1% of such cases off by 0.02 to 0.05 eV, or over 10% of a small value.", "search": "Paths were searched with the potential PET-MAD (PET-MAD-S 1.6, learned from r²SCAN without spin), with D3(BJ) added. From 2 choices of reacting atoms it relaxed 182 poses with the bonds half made, tried to climb from 13 of them to saddles, and drove the bonds from 16 other starts, and found 10 paths, repeats included. 6 of the lowest paths were then tried in DFT. The record gives one that runs downhill from the gas if there is one, and otherwise the lowest, preferring those without side reactions. Each saddle has a negative curvature in DFT, and was followed down on both sides. A lower path, or another reaction altogether, may exist. Any barrier between the gas and the path's start wasn't searched for in DFT. Beside those counts, a second search from 26 new starts, with another learned potential, offered DFT two further paths. The lowest product was also sought by a second search, from new starts. Paths were only sought at the bonds that have a relay nearby, but products at any of the site's like bonds.", "zero_point_terms": "They are harmonic, from the vibrations of 13 atoms at and around the reacting bonds, with all the others held. DFT's are from central differences of 0.03 Å, which soften the turning of an X–H, so that a free H₂'s or HF's reads up to about 200i cm⁻¹. "}, "known_errors": ["Where 17 saddles from the same search were set against experiments, mostly for small molecules on silicon and metals, r²SCAN+rVV10's energy from the gas was off by 0.38 eV on average (70% of their mean size), and too low in 16. Against seven measured activation energies of eliminations from silanes, halodisilanes and germanes in the gas, r²SCAN+rVV10 with zero-point terms was off by 0.18 eV on average (8%), and missed our mark on the changes between like reactions (0.28 eV off, or about 100% of their mean size). On those molecules ωB97M-V (7%) and CCSD(T) (5%) met our marks. The highest step of one atom's removal didn't predict the measured activation energies of eight whole etches of Si and SiO₂, and missed our mark. Three of those, all by halogens or their atoms, had a stage for which no path to a stable product was found, and the other five were off by 0.8 eV on average (about 80%). These checks, and any counts of repeated searches, are from calculations in our DFT code, another code. The quickest 26 of 28 steps that were searched afresh in both codes had the same sort of outcome, though in one a search found only a part of the path. Their r²SCAN+rVV10 barriers and other energies differed by a mean 0.018 eV (under 2%), and by at most 0.05 eV but for two reaction energies (0.13 and 0.28 eV), whose searches probably found different products. The other 2 weren't compared.", "In a random 44 steps with a whole barrier, a harder search from another seed moved that by a mean 0.04 eV (3%), and lowered no highest saddle by over 0.05 eV, but in two it found only a barrier 0.3 or 0.5 eV (5 or 48%) higher. Of eight with a partial or stray path, it lowered one by 1.05 eV (75% of those barriers' mean). Of 11 with no barrier, it gave a saddle in one. ", "Energies are electronic ones, extrapolated to no smearing, with no zero-point, thermal or entropy terms and no spin–orbit coupling. They hold for this slab and coverage, and the slab's size wasn't varied for this case."], "doubts": ["This is one patch of 1.2 nm² of one glass, whose sites differ from each other and from other patches'. Its top has tetrahedra that share an edge, which may be unusually reactive.", "Some of these results are doubtful; see the notes after them."], "reacting_bonds": {"mechanism_searched": "The reacting Si atom gains OH, and the O atom from which it parts gains H. The proton goes by way of a neighbouring group of the surface, which takes it and gives up one of its own.", "site_and_mechanism": "by a relay", "bonds_to_form": ["Si84–O115", "O104–H116", "O74–H105"], "bonds_to_break": ["O115–H116", "O104–H105", "Si84–O74"]}, "outcome": "Three saddles were found on the path.", "values": [{"quantity": "barrier"}, {"quantity": "saddle's energy from the gas"}, {"quantity": "reverse barrier"}, {"quantity": "adsorption energy", "definition": "The energy of the adsorbed complex less that of the reactants apart. It's negative where the gas binds, before it reacts. Only places near the reacting sites were searched.", "eV": {"r²SCAN+rVV10": -0.96, "HSE06-D3(BJ)": -0.93, "rev-vdW-DF2": -0.93, "RPBE": -0.56}, "agreement": "The slab's 3 methods with dispersion agree on the sign, and span 0.03 eV, or 3% of r²SCAN+rVV10's value. RPBE, without dispersion, has the same sign as r²SCAN+rVV10.", "zero_point_term_to_add_eV": {"r²SCAN+rVV10": 0.13}}, {"quantity": "reaction energy", "definition": "The energy of the path's end less that of the reactants apart. It's negative where the step releases energy. The product is the minimum in which this path ends, and may not be the lowest.", "eV": {"r²SCAN+rVV10": 0.03, "HSE06-D3(BJ)": 0.15, "rev-vdW-DF2": 0.09, "RPBE": 0.57}, "agreement": "The slab's 3 methods with dispersion agree on the sign, and span 0.12 eV.", "zero_point_term_to_add_eV": {"r²SCAN+rVV10": 0.12}}, {"quantity": "reaction energy to the lowest product found", "definition": "The same equation's energy, to the lowest product of a separate search over sites and conformers, which a learned potential proposed and DFT relaxed. No path to that product was calculated. This case's series take this value. Its route or site: by a relay.", "eV": {"r²SCAN+rVV10": -0.34, "HSE06-D3(BJ)": -0.32, "rev-vdW-DF2": -0.22, "RPBE": 0.24}, "agreement": "The slab's 3 methods with dispersion agree on the sign, and span 0.12 eV, or 35% of r²SCAN+rVV10's value. RPBE, without dispersion, has the opposite sign to r²SCAN+rVV10."}], "states": {"about": "All of these are r²SCAN+rVV10's, unless a key names another method. An atom's number is its place in the cell, and a bonded neighbour is any atom within about 1.3 times the sum of the covalent radii, which at a saddle can be a mere contact. Energies count from the surface before the step, with any arriving gas far away. An imaginary wavenumber is from DFT's curvature along a direction that the optimiser's model gave, so its size is roughly a lower limit. Stiff vibrations are the harmonic ones above 1300 cm⁻¹, of the atoms around the reacting bonds alone. A slab's gap and edges are those of the whole thin slab at its k-points, surface states and underside included, so they aren't the material's own. Where a molecule has no bound empty level, its LUMO is a state of its box. The dipole is the whole cell's, and is positive where its positive end is on top. Bader's charges are from VASP's smooth valence density, in basins that critic2 found, and in tests lay up to 0.23 e from those of our DFT code (about 6% of Si's, and 10% of H's). ", "in_order": [{"state": "the surface before the step", "is": "a minimum", "lengths_Å": {"O74–H105": 4.57, "O104–H105": 0.97, "Si84–O74": 1.63}, "stiff_vibrations_per_cm": [3730, 3844], "bonded_neighbours_Å": {"O74": "Si84 1.63, Si60 1.65", "Si84": "O78 1.62, O74 1.63, O113 1.63, N77 1.71", "O104": "H105 0.97, Si75 1.64", "H105": "O104 0.97"}, "bader_charges_e": {"O74": -1.64, "Si84": 3.21, "O104": -1.5, "H105": 0.69}, "gap_eV": {"r²SCAN+rVV10": 4.45, "HSE06-D3(BJ)": 5.24}, "band_edges_from_the_vacuum_eV": {"r²SCAN+rVV10": {"highest_filled": -5.75, "lowest_empty": -1.3}, "HSE06-D3(BJ)": {"highest_filled": -6.43, "lowest_empty": -1.19}}, "dipole_e_Å": -0.22, "angles_deg": {"Si84–O74–Si60": 126}}, {"state": "the arriving gas", "is": "a molecule of H₂O", "lengths_Å": {"O115–H116": 0.96}, "stiff_vibrations_per_cm": [1629, 3778, 3882], "bonded_neighbours_Å": {"O115": "H116 0.96, H117 0.96", "H116": "O115 0.96"}, "bader_charges_e": {"O115": -1.25, "H116": 0.62}, "homo_lumo_gap_eV": {"r²SCAN+rVV10": 7.19, "HSE06-D3(BJ)": 7.95}}, {"state": "the adsorbed complex", "is": "a minimum off the path, the lowest that was found with the gas whole, which may lie at another site", "energy_eV": -0.96, "lengths_Å": {"O115–H116": 0.99, "O115–H110": 1.78, "H116–O104": 1.78}, "stiff_vibrations_per_cm": [1658, 3360, 3521, 3634, 3811], "bonded_neighbours_Å": {"O104": "H105 0.97, Si75 1.66", "H110": "O109 0.98", "O115": "H117 0.96, H116 0.99", "H116": "O115 0.99"}, "bader_charges_e": {"O104": -1.48, "H110": 0.7, "O115": -1.3, "H116": 0.69, "sum over the atoms from the gas": 0.03}, "gap_eV": {"r²SCAN+rVV10": 4.47, "HSE06-D3(BJ)": 5.26}, "dipole_e_Å": -0.14}, {"state": "the path's start", "is": "a minimum", "energy_eV": -0.72, "lengths_Å": {"Si84–O115": 3.46, "O104–H116": 1.81, "O74–H105": 4.18, "O115–H116": 0.98, "O104–H105": 0.96, "Si84–O74": 1.63}}, {"state": "saddle 1", "is": "a saddle", "energy_eV": 1.69, "lengths_Å": {"Si84–O115": 1.81, "O104–H116": 0.98, "O74–H105": 1.92, "O115–H116": 2.52, "O104–H105": 1.0, "Si84–O74": 1.69}, "angles_deg": {"H116–O115–Si84": 116, "O74–Si84–O115": 91, "O115–H116–O104": 121, "H105–O104–H116": 102, "O104–H105–O74": 154, "Si84–O74–H105": 117}, "stiff_vibrations_per_cm": [1633, 3147, 3580, 3769, 3814], "bonded_neighbours_Å": {"O74": "Si60 1.64, Si84 1.69", "Si84": "O74 1.69, O113 1.71, O78 1.80, O115 1.81, N77 1.81", "O104": "H116 0.98, H105 1.00, Si75 1.87", "H105": "O104 1.00", "O115": "H117 0.96, Si84 1.81", "H116": "O104 0.98"}, "bader_charges_e": {"O74": -1.62, "Si84": 3.2, "O104": -1.41, "H105": 0.7, "O115": -1.43, "H116": 0.71, "sum over the atoms from the gas": -0.11}, "gap_eV": {"r²SCAN+rVV10": 4.35, "HSE06-D3(BJ)": 5.16}, "dipole_e_Å": -0.23}, {"state": "intermediate 1", "is": "a minimum", "energy_eV": 1.34, "lengths_Å": {"Si84–O115": 1.68, "O104–H116": 0.97, "O74–H105": 1.73, "O115–H116": 4.21, "O104–H105": 1.03, "Si84–O74": 1.72}}, {"state": "saddle 2", "is": "a saddle", "energy_eV": 1.34, "lengths_Å": {"Si84–O115": 1.69, "O104–H116": 0.97, "O74–H105": 1.47, "O115–H116": 4.26, "O104–H105": 1.1, "Si84–O74": 1.76}, "angles_deg": {"H116–O115–Si84": 76, "O74–Si84–O115": 118, "O115–H116–O104": 92, "H105–O104–H116": 111, "O104–H105–O74": 166, "Si84–O74–H105": 128}, "stiff_vibrations_per_cm": [1511, 1737, 3753, 3793, 3800], "bonded_neighbours_Å": {"O74": "Si60 1.67, Si84 1.76", "Si84": "O115 1.69, O78 1.71, O74 1.76, O113 1.77, N77 1.87", "O104": "H116 0.97, H105 1.10, Si75 1.80", "H105": "O104 1.10", "O115": "H117 0.96, Si84 1.69", "H116": "O104 0.97"}, "bader_charges_e": {"O74": -1.59, "Si84": 3.22, "O104": -1.43, "H105": 0.69, "O115": -1.46, "H116": 0.69, "sum over the atoms from the gas": -0.14}, "gap_eV": {"r²SCAN+rVV10": 4.28, "HSE06-D3(BJ)": 5.02}, "dipole_e_Å": -0.19}, {"state": "intermediate 2", "is": "a minimum", "energy_eV": 0.51, "lengths_Å": {"Si84–O115": 1.68, "O104–H116": 0.96, "O74–H105": 0.97, "O115–H116": 5.91, "O104–H105": 2.83, "Si84–O74": 1.85}}, {"state": "saddle 3", "is": "a saddle", "energy_eV": 0.53, "lengths_Å": {"Si84–O115": 1.67, "O104–H116": 0.97, "O74–H105": 0.97, "O115–H116": 5.55, "O104–H105": 2.86, "Si84–O74": 1.91}, "angles_deg": {"H116–O115–Si84": 87, "O74–Si84–O115": 141, "O115–H116–O104": 122, "H105–O104–H116": 148, "O104–H105–O74": 121, "Si84–O74–H105": 112}, "stiff_vibrations_per_cm": [3671, 3697, 3738, 3823], "bonded_neighbours_Å": {"O74": "H105 0.97, Si60 1.71, Si84 1.91", "Si84": "O78 1.66, O115 1.67, O113 1.74, O74 1.91, N77 1.81", "O104": "H116 0.97, Si75 1.64", "H105": "O74 0.97", "O115": "H117 0.97, Si84 1.67", "H116": "O104 0.97"}, "bader_charges_e": {"O74": -1.53, "Si84": 3.21, "O104": -1.47, "H105": 0.7, "O115": -1.48, "H116": 0.65, "sum over the atoms from the gas": -0.17}, "gap_eV": {"r²SCAN+rVV10": 4.49, "HSE06-D3(BJ)": 5.26}, "dipole_e_Å": -0.14}, {"state": "the path's end", "is": "a minimum", "energy_eV": 0.03, "lengths_Å": {"Si84–O115": 1.65, "O104–H116": 0.97, "O74–H105": 0.97, "O115–H116": 4.38, "O104–H105": 2.76, "Si84–O74": 2.63}, "stiff_vibrations_per_cm": [3559, 3641, 3756, 3833], "bonded_neighbours_Å": {"O74": "H105 0.97, Si60 1.63", "Si84": "O78 1.64, O115 1.65, O113 1.65, N77 1.72", "O104": "H116 0.97, Si75 1.64", "H105": "O74 0.97", "O115": "H117 0.97, Si84 1.65", "H116": "O104 0.97"}, "bader_charges_e": {"O74": -1.47, "Si84": 3.2, "O104": -1.48, "H105": 0.67, "O115": -1.52, "H116": 0.65, "sum over the atoms from the gas": -0.19}, "gap_eV": {"r²SCAN+rVV10": 4.38, "HSE06-D3(BJ)": 5.13}, "dipole_e_Å": -0.04}]}, "structures": {"about": "Positions in Å of the reacting groups and the atoms that hold them, with the vacuum along +z. The minima and saddles are r²SCAN+rVV10's. The slab is periodic in its plane, so two bonded atoms may be printed a cell apart.", "the path's start": "Si60 5.92 0.18 13.45; O74 6.61 1.02 14.67; Si75 6.36 -2.70 14.70; N77 4.37 2.41 14.89; O78 6.73 3.74 14.77; Si84 6.02 2.39 15.35; O104 7.15 -2.22 16.07; H105 8.02 -2.60 16.23; O113 6.33 2.37 16.94; O115 5.99 -0.21 17.63; H116 6.43 -0.90 17.09; H117 5.77 -0.64 18.46", "saddle 1": "Si60 5.90 0.18 13.39; O74 6.71 0.88 14.63; Si75 6.26 -2.71 14.53; N77 4.45 2.39 14.92; O78 6.68 3.64 14.84; Si84 6.10 2.11 15.60; O104 6.98 -1.66 15.91; H105 7.18 -0.77 15.50; O113 7.31 2.36 16.78; O115 5.37 0.91 16.73; H116 6.27 -1.44 16.55; H117 4.60 1.21 17.21", "saddle 2": "Si60 5.85 0.17 13.42; O74 6.57 0.71 14.82; Si75 6.32 -2.65 14.56; N77 4.56 2.28 14.75; O78 6.71 3.72 14.90; Si84 6.22 2.24 15.61; O104 7.17 -1.59 15.75; H105 7.01 -0.54 15.46; O113 7.76 2.07 16.47; O115 5.46 2.21 17.12; H116 7.05 -1.71 16.70; H117 4.51 2.11 17.03", "saddle 3": "Si60 5.83 0.15 13.38; O74 6.57 0.93 14.71; Si75 6.37 -2.70 14.69; N77 4.51 2.29 14.81; O78 6.72 3.77 14.88; Si84 6.07 2.48 15.71; O104 7.29 -2.21 15.95; H105 7.36 0.51 15.07; O113 7.48 1.96 16.58; O115 5.35 2.93 17.14; H116 7.72 -2.93 16.44; H117 4.40 3.10 17.01", "the path's end": "Si60 5.93 0.15 13.43; O74 6.74 0.91 14.63; Si75 6.37 -2.72 14.68; N77 4.40 2.46 14.90; O78 6.92 3.71 14.99; Si84 5.72 3.00 15.86; O104 7.30 -2.27 15.95; H105 6.85 0.41 15.45; O113 6.26 1.85 16.92; O115 5.29 4.26 16.83; H116 7.78 -3.01 16.35; H117 4.34 4.33 17.03"}, "notes_on_the_results": {"doubts": ["Another proposed path, which might be lower, came to nothing in DFT. It reacted in another way first.", "DFT also followed a path whose top lies 0.53 eV lower. It was passed over for a side reaction or for its product, so there may be an easier way."]}, "run_times": ["relaxations with the learned potential PET-MAD and D3(BJ) (114 atoms): 132 s on 8 vCPUs (AMD EPYC).", "r²SCAN+rVV10 relaxation in VASP, with the learned potential PET-MAD choosing the steps, 14 runs (114 to 117 atoms): 197 to 461 s each on 32 vCPUs (AMD EPYC, Intel Xeon).", "r²SCAN+rVV10 single point in VASP, after a rough start in RPBE, 21 runs (114 to 117 atoms): 176 to 455 s each on 32 vCPUs (AMD EPYC, Intel Xeon).", "search for the lowest product with the learned potential PET-MAD and D3(BJ), 2 runs (117 atoms): 560 to 710 s each on 16 vCPUs (AMD EPYC, Intel Xeon).", "search for the step's paths with the learned potential PET-MAD and D3(BJ) (117 atoms): 11,807 s on 16 vCPUs (AMD EPYC).", "starts for a second search with the learned potential PET-MAD and D3(BJ) (117 atoms): 581 s on 8 vCPUs (AMD EPYC).", "searches for saddles and their ends with a learned potential, and not DFT (117 atoms): 271 s on one shared H100.", "single points on a second search's paths with the learned potential PET-MAD and D3(BJ) (117 atoms): 192 s on 4 vCPUs (AMD EPYC).", "r²SCAN+rVV10 relaxation of a molecule in VASP, with the learned potential PET-MAD choosing the steps (3 atoms): 79 s on 8 vCPUs (AMD EPYC).", "r²SCAN+rVV10 single point of a molecule in VASP, after a rough start in RPBE (3 atoms): 91 s on 8 vCPUs (AMD EPYC).", "r²SCAN+rVV10 search for saddles and their ends in VASP, with the learned potential PET-MAD choosing the steps (117 atoms): 33,800 s on 32 vCPUs (AMD EPYC).", "first guesses at the step's saddles with the learned potential PET-MAD and D3(BJ) (117 atoms): 307 s on 16 vCPUs (AMD EPYC).", "relaxations with a learned potential, and not DFT (117 atoms): 81 s on one shared H100.", "checks of the proposed structures with the learned potential PET-MAD and D3(BJ) (117 atoms): 28 s on 8 vCPUs (Intel Xeon).", "rev-vdW-DF2 single point in VASP, after a rough start in RPBE, 7 runs (114 to 117 atoms): 108 to 257 s each on 16 vCPUs (AMD EPYC, Intel Xeon).", "RPBE single point in VASP, after a rough start in RPBE, 7 runs (114 to 117 atoms): 102 to 206 s each on 16 vCPUs (AMD EPYC, Intel Xeon).", "HSE06-D3(BJ) single point in VASP, after a rough start in RPBE, 7 runs (114 to 117 atoms): 219 to 385 s each on 32 vCPUs (AMD EPYC, Intel Xeon).", "rev-vdW-DF2 single point of a molecule in VASP, after a rough start in RPBE (3 atoms): 38 s on 8 vCPUs (Intel Xeon).", "RPBE single point of a molecule in VASP, after a rough start in RPBE (3 atoms): 19 s on 8 vCPUs (Intel Xeon).", "HSE06-D3(BJ) single point of a molecule in VASP, after a rough start in RPBE (3 atoms): 25 s on 8 vCPUs (Intel Xeon).", "r²SCAN+rVV10 force constants by finite differences in VASP, 6 runs (114 to 117 atoms): 2,244 to 11,407 s each on 32 vCPUs (AMD EPYC, Intel Xeon).", "r²SCAN+rVV10 force constants by finite differences in VASP (3 atoms): 425 s on 8 vCPUs (Intel Xeon)."]}